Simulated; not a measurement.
{"reaction": "S(NEtMe)2 → S(NEtMe) + NEtMe", "what": "Loss of NEtMe from bis(ethylmethylamido)sulfur as a radical, in the gas", "ligands": {"NEtMe": "ethylmethylamido"}, "about": "Each species is calculated as one uncharged molecule in vacuum, in its lowest form found, whatever its form in a real solid, liquid or vapour. Molecules are chosen to fill series, and some have never been made.", "series": ["Loss of NEtMe from M(NEtMe)2 as a radical, in the gas", "Loss of X from SX2 as a radical, in the gas"], "method": {"program": "The DFT code, in Gaussian basis sets, with all electrons and scalar relativity (X2C).", "structures": "Shapes, conformers and spins were searched with the learned potential OrbMol-v2. The lowest few of each spin were then relaxed in PBE0-D3(BJ), which also gave the harmonic vibrations. That used x2c-TZVPPall on C and H, and the energies' basis on other atoms.", "energies": "Single points on those structures, each with a search for lower electronic states, in x2c-TZVPPall (quadruple zeta from K on) with added diffuse functions, and with no counterpoise correction. Open shells are unrestricted, and so is a singlet where that lowers it. Each species has the spin that is lowest in ωB97M-V, which is the main method. ωB97M(2) is a double hybrid.", "CCSD(T)": "On restricted Hartree–Fock orbitals, in x2c-TZVPPall, plus MP2's change on going to x2c-QZVPPall with added diffuse functions. Hf to Hg instead have cc-pwCVTZ-PP and cc-pwCVQZ-PP, with core potentials. The valence is correlated, with any shells just under it, and the rest is frozen. It isn't extrapolated to a complete basis.", "thermal_terms": "An ideal gas at 1 bar, of rigid rotors with PBE0-D3(BJ)'s unscaled harmonic vibrations. The entropy of modes under about 100 cm⁻¹ is damped by Grimme's formula. Only one conformer counts, so entropies and free energies of floppy molecules are rough. All the methods share these terms, and the spin–orbit shift.", "charges_and_bond_orders": "Intrinsic charges and spin populations come from the DFT code's own form of intrinsic atomic orbitals, and bond orders are Wiberg–Mayer indices in similar orbitals.", "spin_orbit_coupling": "Only degenerate radicals' first-order lowering is counted, from their PBE0 orbitals, or for a free atom from the DFT code's built-in PBE atom."}, "check_against_measurements": "This reaction counts as unchecked, as the check had too few cases like it. On 36 measured main-group bond enthalpies (nearly all to H, halogens or alkyls, and none of them to Ga or In), ωB97M-V is off by a mean of 10 kJ/mol (3.1%), and passes the marks that were set beforehand.", "check_of_the_search": "Of 139 random reactions that were searched again, with 2.5 times the effort and other random starts, 0 of 263 species and 2 of 32 saddles came out over 4 kJ/mol lower. The largest fall in a barrier was 41 kJ/mol (13%). The reaction enthalpies moved by a mean of 0.1 kJ/mol (0.04%). That leaves out 1 whose repeat hadn't ended.", "products_less_reactants": {"enthalpy_at_298_K_kJ_per_mol": {"ωB97M-V": 199.7, "PBE0-D3(BJ)": 189.4, "r²SCAN-D4": 171.2, "ωB97M(2)": 206.0, "CCSD(T)": 202.1}, "agreement": "The 5 values agree on its sign. They span 35 kJ/mol, or 17% of ωB97M-V's.", "its_parts_kJ_per_mol": {"ωB97M-V electronic energy": 212.3, "spin–orbit shift": 0.0, "PBE0-D3(BJ) zero-point energy": -15.7, "heating to 298 K": 3.1}, "PBE0-D3(BJ)_entropy_at_298_K_J_per_mol_K": 211, "ωB97M-V_Gibbs_energy_at_1_bar_kJ_per_mol": {"298 K": 137, "500 K": 94, "700 K": 52}, "D3(BJ)_dispersion's_part_of_PBE0's_value_kJ_per_mol": 18.7}, "the_broken_bond_in_PBE0-D3(BJ)": {"ligand": "NEtMe", "distances_Å": {"S–N": 1.676}, "bond_order": 0.96, "relaxed_force_constant_N_per_m": 327, "ligand's_intrinsic_charge_e": -0.2, "ligand's_Bader_charge_e": -0.45, "electronic_energy_to_part_the_unrelaxed_fragments_kJ_per_mol": 216, "their_relaxation_afterwards_kJ_per_mol": {"the rest": -8, "the ligand": -6}}, "ceilings_on_the_rate": {"method": "A rough ceiling, as no path was searched: the equilibrium constant, times the rate at which the two products would rejoin if every collision of hard spheres 5 Å across did so, and at most kT/h. A barrier to rejoining, a change of spin or the need to line up makes the real rate lower, perhaps by powers of ten. It's the forward rate alone, in the high-pressure limit, so a small molecule at a reactor's pressure can be far slower, and a surface far faster. The rates aren't checked against measurements, and an error of 10 kJ/mol changes one 8-fold at 300 °C. The methods share their entropies, whose error can be tenfold too, and isn't in the spread.", "200 °C": {"log10_of_the_rate_per_s": {"ωB97M-V": -1.2, "PBE0-D3(BJ)": -0.1, "r²SCAN-D4": 1.9, "ωB97M(2)": -1.9, "CCSD(T)": -1.5}, "spread_across_methods_in_powers_of_ten": 3.8, "in_ωB97M-V": {"set_by": "the products' parting", "ΔH_kJ_per_mol": 198, "log10_of_the_prefactor_of_exp(−ΔH/RT)_per_s": 20.7}}, "300 °C": {"log10_of_the_rate_per_s": {"ωB97M-V": 2.6, "PBE0-D3(BJ)": 3.5, "r²SCAN-D4": 5.2, "ωB97M(2)": 2.0, "CCSD(T)": 2.4}, "spread_across_methods_in_powers_of_ten": 3.2, "in_ωB97M-V": {"set_by": "the products' parting", "ΔH_kJ_per_mol": 198, "log10_of_the_prefactor_of_exp(−ΔH/RT)_per_s": 20.6}}, "400 °C": {"log10_of_the_rate_per_s": {"ωB97M-V": 5.2, "PBE0-D3(BJ)": 6.0, "r²SCAN-D4": 7.4, "ωB97M(2)": 4.7, "CCSD(T)": 5.1}, "spread_across_methods_in_powers_of_ten": 2.7, "in_ωB97M-V": {"set_by": "the products' parting", "ΔH_kJ_per_mol": 196, "log10_of_the_prefactor_of_exp(−ΔH/RT)_per_s": 20.5}}}, "species": [{"species": "S(NEtMe)2", "name": "bis(ethylmethylamido)sulfur", "formula": "C6H16N2S", "spin": "singlet", "starts_relaxed": {"by the learned potential": 32, "by DFT, until clearly higher": 3}, "in_PBE0-D3(BJ)": {"bonds_to_the_centre": [{"ligand": "NEtMe", "count": 2, "distances_Å": {"S–N": 1.671}, "bond_order": 0.96, "relaxed_force_constant_N_per_m": 341, "ligand's_intrinsic_charge_e": -0.21}], "angles_degrees": {"N–S–N": [112]}, "centre's_charge_e": {"intrinsic": 0.41, "Bader": 0.91}, "dipole_moment_D": 2.21, "highest_filled_level_eV": -6.21, "orbital_gap_eV": 5.97, "zero_point_energy_kJ_per_mol": 585.4, "entropy_at_298_K_J_per_mol_K": 453, "strongest_harmonic_infrared_bands_[cm⁻¹,km/mol]": [[1029, 70], [2976, 68], [2991, 137], [3062, 77], [3132, 70]], "atoms_Å": "S 0.000 0.000 0.000; C -2.206 -2.046 2.529; C -2.044 -1.239 1.254; N -0.717 -1.351 0.673; C -0.383 -2.656 0.145; H -2.114 -3.119 2.351; H -1.452 -1.756 3.263; H -3.193 -1.871 2.960; H -2.210 -0.183 1.469; H -2.811 -1.545 0.526; H -1.071 -2.973 -0.652; H -0.415 -3.410 0.935; H 0.627 -2.630 -0.259; C -2.196 2.138 -0.749; C -1.976 0.916 -1.613; N -0.634 0.360 -1.509; C -0.295 -0.522 -2.605; H -2.083 1.906 0.310; H -3.201 2.530 -0.910; H -1.473 2.917 -0.997; H -2.118 1.192 -2.663; H -2.737 0.152 -1.392; H -0.956 -1.397 -2.668; H -0.368 0.022 -3.551; H 0.729 -0.872 -2.481"}}, {"species": "S(NEtMe)", "name": "(ethylmethylamido)sulfur", "formula": "C3H8NS", "spin": "doublet", "⟨S²⟩_in_ωB97M-V": 0.754, "starts_relaxed": {"by the learned potential": 24, "by DFT, until clearly higher": 2}, "in_PBE0-D3(BJ)": {"bonds_to_the_centre": [{"ligand": "NEtMe", "count": 1, "distances_Å": {"S–N": 1.634}, "bond_order": 1.35, "relaxed_force_constant_N_per_m": 531, "ligand's_intrinsic_charge_e": 0.06}], "centre's_charge_e": {"intrinsic": -0.06, "Bader": 0.3}, "centre's_intrinsic_spin_population": 0.61, "dipole_moment_D": 3.17, "highest_filled_level_eV": -5.75, "orbital_gap_eV": 3.47, "zero_point_energy_kJ_per_mol": 292.0, "entropy_at_298_K_J_per_mol_K": 350, "strongest_harmonic_infrared_bands_[cm⁻¹,km/mol]": [[1052, 18], [3023, 36], [3043, 40], [3083, 25], [3138, 39]], "atoms_Å": "S 0.000 0.000 0.000; C 0.697 -3.407 -0.176; C 0.938 -2.354 0.892; N 1.215 -1.040 0.336; C 2.563 -0.804 -0.129; H 0.480 -4.371 0.287; H -0.155 -3.123 -0.796; H 1.568 -3.534 -0.821; H 0.060 -2.256 1.530; H 1.786 -2.638 1.524; H 2.797 -1.420 -1.004; H 3.278 -1.048 0.663; H 2.666 0.242 -0.402"}}, {"species": "NEtMe", "name": "ethylmethylaminyl radical", "formula": "C3H8N", "smiles": "CC[N]C", "spin": "doublet", "⟨S²⟩_in_ωB97M-V": 0.754}], "run_times": ["search over shapes, conformers and spins, with the learned potential OrbMol-v2, 3 runs (12 to 25 atoms): 22 to 53 s each on 4 vCPUs (AMD EPYC, Intel Xeon).", "PBE0-D3(BJ) relaxations and vibrations, in the DFT code (25 atoms): 262 s on 8 vCPUs (AMD EPYC).", "single points in four functionals, with PBE0's charges and bond orders, in the DFT code (25 atoms): 160 s on 8 vCPUs (AMD EPYC).", "PBE0-D3(BJ) relaxations and vibrations, in the DFT code, 2 runs (12 to 13 atoms): 32 to 100 s each on 4 vCPUs (AMD EPYC).", "single points in four functionals, with PBE0's charges and bond orders, in the DFT code, 2 runs (12 to 13 atoms): 47 to 117 s each on 4 vCPUs (AMD EPYC).", "CCSD(T) in a triple-zeta basis, and MP2 in a quadruple-zeta one, in the DFT code (25 atoms): 547 s on 32 vCPUs (AMD EPYC).", "CCSD(T) in a triple-zeta basis, and MP2 in a quadruple-zeta one, in the DFT code (13 atoms): 208 s on 16 vCPUs (AMD EPYC).", "CCSD(T) in a triple-zeta basis, and MP2 in a quadruple-zeta one, in the DFT code (12 atoms): 94 s on 8 vCPUs (AMD EPYC).", "PBE0-D3(BJ) single points of the two unrelaxed fragments, in the DFT code (13 atoms): 13 s on 8 vCPUs (AMD EPYC)."]}